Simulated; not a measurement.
{"formula": "CuAlBr4", "space_group": "P-42c", "property": "point defect", "of": {"defect": "Al on Cu's site"}, "method": {"name": "r²SCAN+rVV10 supercell at one k-point, searched from several starting structures in PBEsol, corrected for its size, and set against HSE06's band edges", "program": "VASP 6.6.1, with our DFT code for the band edges and the permittivity, and pydefect 0.10.1 for the correction"}, "notes": ["Charges from +2 to 0 were calculated, in a supercell of 48 atoms whose images lie 11.2 Å apart. There, at one mean-value k-point, away from Γ, VASP relaxed eleven defect structures with PBEsol, and then, with r²SCAN+rVV10, the best at each charge that the defect held. A relaxation stops, often at its first step in the second functional, once it is predicted to gain under 4 meV more in the first or 8 meV in the second, and that gain is counted. One that runs out of steps may have up to 50 meV left. The size correction (after Kumagai and Oba) uses a static permittivity of 4.6 to 5.6 by axis.", "The remaining notes are on the crystal's structure and ground state.", "r²SCAN+rVV10 puts Cu's and Ag's filled d levels too high, so such a compound's gap is typically 1 to 2 eV too narrow, and can close."], "caution": "Some of these results are doubtful; see the notes after them.", "values": {"host_band_gap_eV": 3.99, "stable_charges": [2, 0], "further_charges_may_be_stable": true, "transition_levels": [{"charges": "+2/0", "above_valence_band_eV": 1.62, "below_conduction_band_eV": 2.36}], "formation_energy_with_fermi_level_at_valence_band_top_eV": {"+2": 0.57, "+1": 2.19, "0": 3.82}, "formation_energy_with_fermi_level_in_mid_gap_eV": 3.82, "growth_for_these_energies": {"chemical_potentials_from_elements_at_0_K_eV": {"Al": -2.62, "Cu": 0.0}, "in_equilibrium_with": ["elemental Cu", "solid AlBr₃ (structure by analogy)"]}, "capture_of_a_carrier": {"charge_before": 2, "captures": "electron", "zero_phonon_line_eV": 2.36, "relaxation_energy_eV": 1.18, "mean_phonon_energy_meV": 15, "huang_rhys_factor": 76.9, "classical_barrier_to_nonradiative_capture_eV": 0.29, "emission_peak_if_radiative_eV": 1.18, "emission_width_at_300_K_eV": 0.59}}, "structure": {"cell": {"a": 5.617, "c": 10.573}, "sites": [["Cu", "2e", 0, 0, 0], ["Al", "2b", 0.5, 0, 0.25], ["Br", "8n", 0.2479, 0.265, 0.6267]], "relaxed_in": "r²SCAN+rVV10", "starting_structure": "a measured one from the Crystallography Open Database"}, "ground_state": {"method": "r²SCAN+rVV10", "program": "our DFT code", "energy_above_hull_meV_per_atom": 0, "magnetic_order": "none"}, "notes_on_the_results": {"notes": ["Aligned by the mean electrostatic potential, HSE06's valence-band top lies 1.06 eV below r²SCAN+rVV10's, and its conduction-band bottom 0.22 eV above r²SCAN+rVV10's, whose gap is 2.70 eV with the supercell's settings. Unless it is said below, a deep level stays put while those edges move, so its depth changes by that edge's shift.", "The level (+2/0) takes more than one electron at once, but there the charge +1 lies 0.00 eV higher, so near that a negative U isn't shown.", "At a charge of +2, it has 4 Br at 2.33 Å, where Cu had 4 Br at 2.44 Å. At a charge of 0, it has 6 Br at 2.79 to 3.40 Å and 1 Al at 3.15 Å, where Cu had 4 Br at 2.44 Å (of which 1 Br is now 4.22 Å away), and lies 1.9 Å off the site.", "By these energies the crystal can't form from Br₂ at 1000 K and 1 bar (−1.08 eV for Br), so the growth that needs the least of that gas is taken, whether or not it is the best.", "At a charge of +2 the defect can capture an electron from the conduction-band bottom, which frees 2.36 eV. The atoms then move, by 7.2 amu^½ Å in mass-weighted distance, and give 1.18 eV to phonons, so the emission peaks at 1.18 eV. Of that relaxation, 0.16 eV is the correction for the cell's size, mostly for the ions' polarisation beyond it. The motion and its forces are only those within the cell. By the forces that set off that motion, the phonons' mean energy is 15 meV, and so the Huang–Rhys factor is 77. That makes the band 0.32 eV wide at half its height in the cold, and 0.59 eV at 300 K. The two states' parabolas cross 0.29 eV up, which is the classical barrier to capture without light. Any error in HSE06's gap passes into these energies. This capture is at the level (+2/+1), 1.62 eV above the valence-band top and 2.36 eV below the conduction-band bottom. That isn't among the levels above, since the state at a charge of +1 misses being stable by 0.00 eV where it comes nearest. In that state, with one unpaired electron and 44% of the atoms' spin on one Al, it has 4 Br at 2.54 to 2.59 Å, where Cu had 4 Br at 2.44 Å, and lies 0.3 Å off the site. Stiff modes rule the phonons' mean energy, so the Huang–Rhys factor is a lower bound. In our tests in GaN, this method's emission peaks were 0.15 to 0.9 eV too low.", "No run was made at a negative charge, since the search stops where PBEsol shows no level of the defect's own for more electrons, so such a state isn't ruled out.", "The size correction reaches 1.5 eV, so the energy at a charge of +2 is less sure. Only the nearest neighbours are listed, so longer bonds may be left out. HSE06 often makes so wide a gap too narrow, by a few tenths of an eV or, in the widest, by over 2 eV, so levels may lie further from one edge or both than is given, and one just inside the true gap may be missed. The edges' error also passes into the formation energies of charged states, and of those with a shallow or localised carrier."], "on_the_method": {"known_error": "This sort of defect wasn't checked systematically, but donors' levels deeper than 0.1 eV were 0.4 eV from measured ones on average, and anion vacancies' 0.6 eV; formation energies were 0.5 eV off for Schottky and Frenkel pairs, nearly all in halides, and a like calculation of neutral oxygen vacancies was 0.8 eV off."}}, "run_times": {"this_property": ["Our DFT code, r²SCAN single point, 2 runs (12 atoms): 8 s (36 k-points) and 15 s (128 k-points) on 4 vCPUs (AMD EPYC).", "Our DFT code, r²SCAN single point with band energies, 3 runs (12 atoms): from 6 s (36 k-points, bands at 6 k-points) to 17 s (36 k-points, bands at 43 k-points) on 4 vCPUs (AMD EPYC), summing to 37 s.", "Our DFT code, HSE06 single point with band energies (12 atoms, 32 k-points, bands at 1 k-point): 52 s on 16 vCPUs (AMD EPYC).", "Our DFT code, r²SCAN DFPT Γ-point phonons, permittivity and Born charges with their ground state (12 atoms, 75 k-points, further k-points of its own for the field's response): 38 s on 16 vCPUs (AMD EPYC).", "pydefect, finite-size charge corrections, 11 runs: 1 to 2 s each on 4 vCPUs (AMD EPYC), summing to 20 s.", "Its runs, timed or not, include those on the perfect crystal, and any on an element, but not those behind its hull of competing phases."]}}